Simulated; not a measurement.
{"formula": "ScAsO3", "space_group": "R3m", "property": "refractive index and optical absorption", "method": {"name": "r²SCAN by independent particles, moved to HSE06's gap, without excitons, local fields, phonons or spin–orbit coupling", "program": "our DFT code", "known_error": "In our tests on 54 crystals with direct gaps over 1.2 eV, it missed the refractive index measured below the gap by 3% on average, while Abbe numbers were about a quarter too high, and absorption near the edge was often only half the measured."}, "notes": ["Local fields, which are strong in a molecule or a molecular ion, would lower the index most along its bonds, and can halve the birefringence.", "Coordinates of k are in the reciprocal axes of the conventional cell.", "The remaining notes are on the crystal's structure and ground state.", "The gap in r²SCAN is typically 20 to 30% too narrow, by our tests."], "values": {"refractive_index_at_long_wavelengths": 1.92, "electronic_permittivity": 3.69, "refractive_index_at_589_nm": 1.96, "refractive_index_at_589_nm_by_polarisation": {"across c": 1.99, "along c": 1.89}, "birefringence_at_long_wavelengths": 0.089, "birefringence_at_589_nm": 0.102, "abbe_number": 33, "onset_of_direct_absorption_at_1_per_μm_eV": 5.79, "onset_above_band_gap_eV": 0.13, "onset_of_direct_absorption_at_10_per_μm_eV": 5.8, "direct_absorption_at_589_nm_per_μm": 0, "efficiency_of_an_ideal_solar_cell_0.5_μm_thick_by_direct_absorption_percent": 0.0}, "structure": {"cell": {"a": 5.748, "c": 7.619}, "sites": [["Sc", "3a", 0, 0, 0], ["As", "3a", 0, 0, 0.3626], ["O", "9b", 0.1857, 0.8143, 0.8915]], "relaxed_in": "r²SCAN", "starting_structure": "a calculated one, made by putting other elements into a structure from the Materials Project or the Crystallography Open Database and relaxing it with the learned potential PET-OMat"}, "ground_state": {"method": "r²SCAN", "program": "our DFT code", "energy_above_hull_meV_per_atom": 29, "magnetic_order": "none"}, "notes_on_the_results": {"notes": ["Every transition is moved up by 0.92 eV, which makes the least direct gap 5.79 eV, as in HSE06. The band gap in HSE06 is 5.66 eV, and without phonons nothing is absorbed between the two.", "The transition across r²SCAN's least direct gap, at the zone-boundary point k = (0.5, 0, 0.5), is allowed: its Kane energy 2|p|²/m is 1.56 eV, as a mean over polarisations (1.8 across c and 1.1 along c).", "Up to 13 eV, the mean ε₂, smoothed by 0.1 eV, has 5 peaks, of which the lowest in energy and the most prominent are 4.7 at 6.5 eV, 5.4 at 7.6 eV, 6.3 at 8.7 eV and 5.3 at 10.9 eV.", "The onsets share the error of HSE06's gap. In our tests on crystals other than halides to which it gave 4 to 6 eV, HSE06 missed 14 measured band gaps by 0.4 eV on average, nearly always too narrow, and 28 edges of absorption by as much, either way.", "The remaining notes are on the crystal's structure and ground state.", "An estimate puts this formula's other structure higher. It rests on a stored DFT result in VASP's r²SCAN, shifted by a fit to the scale of our DFT code's r²SCAN. Only the shift depends on a structure that a learned potential relaxed."]}, "run_times": {"this_property": ["Our DFT code, HSE06 single point with band energies (5 atoms, 80 k-points, bands at 5 k-points): 11 s on 16 vCPUs (AMD EPYC).", "Our DFT code, r²SCAN single point with independent-particle optics, 2 runs (5 atoms, 256 k-points): 8 s (1 k-point for the optics, 16 empty bands) and 2.2 min (22 empty bands, k·p interpolation between the k-points) on 4 vCPUs (AMD EPYC).", "Together these used 12 vCPU-minutes."]}}